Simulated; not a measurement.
{"formula": "Gd3BiO7", "space_group": "P-1", "property": "vacancy", "of": {"defect": "Gd vacancy", "site": ["Gd", "2i", 0.2626, 0.4791, 0.3855], "charge": 0}, "method": {"name": "r²SCAN supercell, relaxed in a fixed cell", "program": "dft", "known_error": "In 25 pure metals the vacancy's energy was 0.3 eV from the measured one on average and up to 1.1 eV off, and five vacancies other than O's in compounds with a gap were 0.2 to 1.1 eV too low; no alloy or metallic compound was checked, and of magnetic compounds only two oxides, whose O vacancies were 0.3 and 0.9 eV too high."}, "notes": ["It is in an antiferromagnetic supercell of 66 atoms that repeats every 10.0 Å.", "In the compound the chemical potential of Gd is at most its element's, and wherever it is lower, the vacancy costs less by as much.", "Only the neutral defect was calculated, though in a crystal with a gap a charged one may cost less.", "An element's sites are numbered in the order in which the structure lists them.", "The values leave out spin–orbit coupling.", "The remaining notes are on the crystal's structure and ground state.", "The gap in r²SCAN is typically 20 to 30% too narrow, by our tests.", "r²SCAN can choose the wrong magnetic order, or give one to a crystal that really has none."], "caution": "The crystal's structure or ground state is in some doubt; see the notes after the results.", "structure": {"cell": {"a": 6.574, "b": 6.568, "c": 7.737, "alpha": 73.08, "beta": 89.76, "gamma": 81.45}, "sites": [["Gd", "2i", 0.2626, 0.4791, 0.3855], ["Gd", "2i", 0.269, 0.4638, 0.8825], ["Gd", "2i", 0.4616, 0.9953, 0.252], ["Bi", "1a", 0, 0, 0], ["Bi", "1b", 0, 0, 0.5], ["O", "2i", 0.0691, 0.6571, 0.619], ["O", "2i", 0.0745, 0.6729, 0.0391], ["O", "2i", 0.1161, 0.9063, 0.2742], ["O", "2i", 0.294, 0.0714, 0.514], ["O", "2i", 0.2974, 0.0744, 0.9522], ["O", "2i", 0.4427, 0.3541, 0.1672], ["O", "2i", 0.4532, 0.3631, 0.6545]], "relaxed_in": "r²SCAN", "starting_structure": "a guess, made by putting other elements into another crystal's structure, and relaxing or resizing it with learned potentials"}, "values": {"formation_energy_with_its_atom_put_in_its_element_eV": 12.0, "the_same_with_no_atom_moved_eV": 15.15, "element_as": "ferromagnetic hcp Gd (space group P6_3/mmc)", "change_of_net_moment_muB": 6.0}, "ground_state": {"method": "r²SCAN", "program": "dft", "energy_above_hull_meV_per_atom": 0, "magnetic_order": "antiferromagnetic", "kind_of_order_is_decided_in_this_method": false}, "notes_on_the_results": {"notes": ["Of the sites that DFT relaxed, the cheapest is Gd1.", "Relaxing moves the nearest atoms: 6 O by between 0.50 Å inwards and 0.37 Å outwards. That counts only the distance from the site, and the whole move is up to 0.96 Å. The distances that shorten by 0.4 Å or more, to under 3.6 Å, are 1 Gd–O from 2.81 to 2.40 Å, 1 O–O from 2.67 to 1.33 Å, 1 Gd–O from 4.44 to 3.56 Å, 1 O–O from 3.79 to 3.16 Å and 1 O–O from 3.79 to 3.33 Å.", "The crystal's gap in r²SCAN is 1.87 eV, and the vacancy leaves 1.0 empty states in it, about 1.0 eV above the valence band.", "A learned potential (PET-OMat) gave DFT its first guesses. It also pushed the atoms around this vacancy to look for other minima, and the lowest that it reached in that way led DFT to the form that counts. Such a search can miss a still lower one. 16 further starting structures for DFT, on two of the sites, had a new bond between two of the vacancy's anions, or one anion moved into the empty site. Those gave no clearly lower form. Also relaxed: Gd3 from a pushed guess, 0.87 eV higher (its largest move is O's 1.50 Å and its shortest new contact is O–O at 1.30 Å); Gd1 from its first guess, 1.51 eV higher (its largest move is O's 0.49 Å); Gd1 from a starting structure with bonded anions, 1.54 eV higher (its largest move is O's 0.45 Å); Gd1 from the undistorted crystal, 1.60 eV higher; Gd3 from a starting structure with an anion in the empty site, 1.69 eV higher; Gd3 from the undistorted crystal, 1.97 eV higher; Gd3 from a starting structure with an anion in the empty site, 2.01 eV higher; Gd3 from a starting structure with bonded anions, 2.35 eV higher; Gd1 from a starting structure with bonded anions, 2.42 eV higher; Gd1 from a starting structure with bonded anions, 2.47 eV higher; Gd3 from a starting structure with bonded anions, 2.55 eV higher; Gd1 from a starting structure with an anion in the empty site, 3.42 eV higher; and 4 more. A further site was relaxed only with that potential, which can't rule out Gd2.", "The remaining notes are on the crystal's structure and ground state.", "An estimate puts this formula's other structure higher. It rests on a stored DFT result in the DFT code's r²SCAN+rVV10, shifted by a fit to the scale of the DFT code's r²SCAN. Only the shift depends on a structure that a learned potential relaxed.", "The magnetic order is undecided, since the lowest states are too close to rank with confidence."]}, "run_times": {"this_property": ["The learned potential PET-OMat, relaxations of a supercell with a vacancy (65 atoms, 3 defect positions): 69 s on 16 vCPUs (Intel Xeon).", "r²SCAN relaxation in a fixed cell, 22 runs (8 k-points, spin-polarised): from 77 s (66 atoms, 6 steps) to 6.1 min (65 atoms, 31 steps) on 16 vCPUs (AMD EPYC), summing to 72 min.", "r²SCAN single point, 7 runs (spin-polarised): from 15 s (22 atoms, 24 k-points) to 94 s (65 atoms, 18 k-points) on 16 vCPUs (AMD EPYC), summing to 6.1 min.", "Together these used 21 vCPU-hours.", "Its runs, timed or not, include those on the perfect crystal, but not any shared ones behind its element's energy."]}}